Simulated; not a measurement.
{"formula": "Ba2NpVO6", "space_group": "C2/m", "property": "magnetic ordering temperature, exchange couplings and magnons", "method": {"name": "r²SCAN+U (U = 1 eV on Np and 1 eV on V) fit to collinear orders' energies, with a classical Monte Carlo", "program": "The DFT code and UppASD 6.0.2", "known_error": "On oxides and fluorides with a U it was mostly too low, and came within a quarter of the measured ordering temperature for 7 of 9 in our first test but only 1 of 11 in a second, where it gave 0.1 to 2 times the measured one, and it was far too high for a ferromagnetic iodide."}, "notes": ["These values belong to the calculated collinear order, which may well not be the real one, and another order would have others.", "The couplings are from the energies of collinear orders, with the relaxed crystal held. 25 runs were made, in cells of up to 40 atoms. The k-meshes have 16 to 36 points.", "The Curie–Weiss temperature is much rougher than an ordering temperature, and can have the wrong sign where couplings compete.", "With the same couplings, quantum spins S would have mean-field and Curie–Weiss temperatures (S + 1)/S times as large as these classical ones.", "With a U the couplings and magnons may still be too strong. Classical spins order too low, which can hide that in the temperature.", "The remaining notes are on the crystal's structure and ground state.", "The ground state's moments on neptunium are the spins alone, without the orbital moments that spin–orbit coupling brings. The real moments on neptunium, and their order, may be quite different, or they may vanish.", "In our tests on oxides, the gap in r²SCAN with a U missed measured ones by 0.5 eV on average, and was about as often too wide as too narrow.", "With spin–orbit coupling a gap in r²SCAN+U is usually too narrow, so it needn't be nearer the real one than the gap without.", "r²SCAN+U can choose the wrong magnetic order, or give one to a crystal that really has none.", "With a U, an order of the d orbitals can distort a crystal far more than it really does."], "caution": "Some of these results are doubtful; see the notes after them.", "values": {"neel_temperature_K": null}, "structure": {"cell": {"a": 10.195, "b": 5.902, "c": 5.915, "beta": 125.06}, "sites": [["Ba", "4i", 0.2498, 0, 0.7485], ["Np", "2a", 0, 0, 0], ["V", "2d", 0, 0.5, 0.5], ["O", "4i", 0.2489, 0, 0.2443], ["O", "8j", 0.0035, 0.2603, 0.2644]], "relaxed_in": "r²SCAN+U (U = 1 eV on Np and 1 eV on V)", "starting_structure": "a calculated one from the Alexandria database"}, "ground_state": {"method": "r²SCAN+U", "program": "dft", "energy_above_hull_meV_per_atom": 58, "magnetic_order": "antiferromagnetic"}, "notes_on_the_results": {"notes": ["Because of the f moments of Np, none of the figures below is given as a value.", "They are fitted to E = −Σ J e·e over pairs of unit vectors, so a positive J favours parallel spins. There are 16 couplings, out to 8.4 Å, which take in those of longer bonds. Of the couplings, 5 are too small to tell from none, and taken as none. The fit has no separate term for one bond within that reach, at 7.26 Å, so its coupling is either missing or taken in by others. The fit misses the energies by 0.11 meV per spin, where those energies span 15 meV per spin. The spins are Np 2.0 and V 2.0 μB, by the orders' net moments. Spin–orbit coupling is left out, and the functional describes the f moments of Np badly, so what follows may be far from the truth.", "The chief couplings in meV, each with the first atom's number of such neighbours and how their spins lie: Np–V +5.13 (2 at 4.18 Å, parallel), +0.33 (4 at 4.18 Å, opposed); V–V −1.77 (4 at 5.89 Å, opposed), −0.36 (2 at 5.89 Å, parallel), −0.38 (4 at 5.92 Å, opposed), +0.57 (2 at 8.35 Å, parallel), +0.47 (4 at 8.35 Å, parallel); Np–Np −0.26 (2 at 5.92 Å, parallel), −0.07 (4 at 5.92 Å, opposed), −0.48 (2 at 8.35 Å, parallel), +0.20 (4 at 8.35 Å, parallel).", "All of one atom's couplings add up to: Np +8.56, V +19.8 meV. In such a sum each counts as positive where it favours this order. In the model, parallel spins lie 3.1 meV per spin above this order, with the structure held.", "In the model this order is stable against every small turn, so no spiral, canting or other order lies lower.", "In a classical Monte Carlo (UppASD) it orders at 39 K, against 61 K in mean field. The Curie–Weiss temperature is +31 K for these classical spins.", "Magnons, by UppASD's linear spin-wave theory without anisotropy: their band is 27 meV wide, and long waves travel at 3.5 km/s in the fastest direction and 1.6 in the slowest.", "The remaining notes are on the crystal's structure and ground state.", "The crystal's structure is within 0.1 Å of space group Fm-3m.", "The crystal's relaxation began in space group Fm-3m with 10 atoms in the primitive cell, and didn't keep that symmetry.", "The lowest calculated mixture of competing phases rests on the fitted energy of V, with which that metal's compounds are usually off by 0.1 eV for each of its atoms, and seldom by over 0.3. Alloys and other metal-rich compounds of V are left out in r²SCAN+U, and one of them might lower the mixture."]}, "run_times": {"this_property": ["r²SCAN+U single point, 5 runs (20 atoms, 36 k-points, spin-polarised): 43 to 97 s each on 4 vCPUs, summing to 6.8 min.", "r²SCAN+U single point, 20 runs (40 atoms, spin-polarised): from 29 s to 2.5 min (both of those: 16 k-points) on 16 vCPUs, summing to 27 min.", "UppASD, classical Heisenberg Monte Carlo temperature scan with the model's ground state and spin waves (4 spins and 40 couplings per cell, supercells of some thousands of spins): 16 s on 16 vCPUs (AMD EPYC).", "Together these used 7.7 vCPU-hours."]}}